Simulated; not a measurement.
{"formula": "BaPt2Ga2", "space_group": "P4/nmm", "property": "optical response and colour of a metal", "method": {"name": "r²SCAN", "program": "dft", "known_error": "In our tests on 21 metals, its reflectance near 633 nm missed the measured one by 4 percentage points in the median, but by 19 to 28 in copper, TiN and AuAl₂, and in an earlier test by 38 in VN."}, "notes": ["The spectrum is that of independent particles, without local fields or spin–orbit coupling. The free electrons' damping isn't calculated, but taken as 0.1 eV. The transitions between bands are smeared by 0.1 eV, and their lifetimes, which would smooth peaks and dips, are left out.", "A reflectance is a flat surface's at normal incidence, and the colour is that of its mirror reflection in daylight. They and ε are means over polarisations. The film is free-standing and has that mean ε, and the sunlight is AM1.5G. The sphere is far smaller than the wavelength, and a value for a range is a mean over photon energy. The dip is the lowest clear local minimum from 390 to 750 nm, and its place is only rough.", "The lowest plasmon is taken as the first energy at which ε₁ rises through zero with an ε₂ under 2, or under 5 if that zero is sharp. The strongest peak of energy loss can lie far higher. Over 8 eV ε₁ often grazes zero, so the plasmon can be many eV wide, and another zero could have counted. Its energy hasn't been tested against measurement."], "caution": "The crystal's structure or ground state is in some doubt; see the notes after the results.", "structure": {"origin_choice": 2, "cell": {"a": 4.497, "c": 10.39}, "sites": [["Ba", "2c", 0.25, 0.25, 0.2467], ["Pt", "2a", 0.75, 0.25, 0], ["Pt", "2c", 0.25, 0.25, 0.6245], ["Ga", "2b", 0.75, 0.25, 0.5], ["Ga", "2c", 0.25, 0.25, 0.8811]], "relaxed_in": "r²SCAN", "starting_structure": "a calculated one from the Alexandria database"}, "values": {"unscreened_plasma_energy_of_free_electrons_eV": 4.6, "least_unscreened_plasma_energy_over_polarisations_eV": 2.65, "polarisation_of_plasmon_and_onset": "across c", "lowest_plasmon_eV": 12.0, "interband_onset_eV": null, "reflectance_percent": {"450 nm": 44, "550 nm": 60, "633 nm": 66, "650 nm": 66}, "permittivity_at_633_nm": {"ε1": -10, "ε2": 15}, "dip_in_reflectance": {"wavelength_nm": 420, "reflectance_percent": 40}, "interband_ε2": {"0.5 eV": 72, "0.75 eV": 55, "1 eV": 33, "1.25 eV": 25, "1.5 eV": 20, "2 eV": 14, "3 eV": 8.2, "5 eV": 5.5}, "plasmonic_quality_−ε1/ε2_at_633_nm": 0.68, "colour_CIELAB": {"L*": 82, "a*": 1, "b*": 14, "C*": 14}, "sunlight_absorbed_by_an_opaque_piece_percent": 36, "daylight_through_a_10_nm_film_percent": 36, "width_of_hyperbolic_range_eV": 0.0, "absorption_of_a_small_sphere_in_water_um2_per_um3": {"400 to 700 nm": 26, "700 to 1350 nm": 5.5}, "mean_interband_ε2_from_800_to_2500_nm": 39}, "ground_state": {"method": "r²SCAN", "program": "dft", "energy_above_hull_meV_per_atom": 48, "magnetic_order": "none"}, "notes_on_the_results": {"notes": ["The free electrons' plasma energy is 4.60 eV (5.3 across c and 2.7 along c). The plasmon is given for light polarised across c, where the crystal conducts best. That polarisation's ε₁ first rises through zero at 4.53 eV, but with an ε₂ of 5.1 that is too damped to count as a plasmon. The lowest zero that is sharp, or has little loss, is the plasmon at 12.00 eV. By axis, the lowest plasmons are: none under 8 eV (a zero at 4.53 eV is too damped) across c and 2.80 eV (a zero at 0.28 eV is too damped) along c.", "For light polarised across c, the ε₂ of the transitions between bands is already over 1 at 0.3 eV, the lowest energy that is looked at, so no onset is given. A clear window, in which it stays under 1 just above the plasmon, is looked for only where the plasmon lies under 5 eV.", "At 633 nm, depending on the polarisation, it reflects 63% across c and 72% along c, a contrast of 9 points.", "Between 0.5 and 5 eV, a small sphere of it in water absorbs with its most prominent peak at 2.67 eV, where its cross-section for each volume is 40 μm² per μm³ and ε is −2.4 + 4.2i for the polarisation that absorbs most. By 5 eV that cross-section has risen further, to 69. The sphere's plasmon needs ε₁ near −3.5 and a small ε₂.", "From 3.61 eV to 4.52 eV, ε₁ is negative for one polarisation and positive for another, and that is the widest of several such stretches. But to count as hyperbolic it has to be larger in size than ε₂ in both, and no such range is 0.05 eV wide. Within that stretch it comes nearest at 4.02 eV, where ε is −2.0 + 5.8i across c and 1.8 + 5.2i along c.", "The remaining notes are on the crystal's structure and ground state.", "The crystal lies 48 meV per atom above another structure of this formula, one from the Materials Project in space group P2_1/c."]}, "run_times": {"this_property": ["r²SCAN single point with independent-particle optics (10 atoms, 294 k-points, 147-point k-mesh for the optics, 167 bands, k·p interpolation between the k-points): 2.6 min on 4 vCPUs (Intel Xeon)."]}}